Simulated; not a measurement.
{"formula": "RuB2", "space_group": "P6_3/mmc", "property": "electric field gradients and quadrupole couplings", "method": {"name": "r²SCAN", "program": "dft", "known_error": "In our tests on 74 crystals, 83 quadrupole couplings of various elements lay typically 10% from the measured ones, and within 25% four times in five, though small ones can be far off."}, "notes": ["The gradients are for atoms at rest. Vzz is the tensor's principal value of largest size. A coupling is the size of eQVzz/h, for the isotope's tabulated quadrupole moment Q (Stone, IAEA, INDC(NDS)-0833, 2021)."], "caution": "Some of these results are doubtful; see the notes after them.", "values": {"sites": {"Ru": {"Vzz_1e21_V_per_m2": -4.53, "asymmetry": 0.0, "isotope": "101Ru", "quadrupole_coupling_size_MHz": 50.4, "highest_NQR_line_MHz": 15.1}, "B": {"Vzz_1e21_V_per_m2": -0.51, "asymmetry": 0.0, "Vzz_axis": "along c", "isotope": "11B", "quadrupole_coupling_size_MHz": 0.504, "highest_NQR_line_MHz": 0.252}}}, "structure": {"cell": {"a": 2.913, "c": 7.24}, "sites": [["Ru", "2c", "1/3", "2/3", 0.25], ["B", "4f", "1/3", "2/3", 0.5528]], "relaxed_in": "r²SCAN", "starting_structure": "a calculated one from the Alexandria database"}, "ground_state": {"method": "r²SCAN", "program": "dft", "energy_above_hull_meV_per_atom": 16, "magnetic_order": "none"}, "notes_on_the_results": {"notes": ["By Löwdin's projections, B's p orbital along the axis of Vzz holds 0.91 electrons, and the two across it 0.78 each on average. These counts move charge from anions to cations, so they compare only between sites with like neighbours, and to about 0.03 electron. In our tests an imbalance of under 0.2 electron followed the gradient poorly.", "At Ru, a coarser mesh of k-points may change the gradient by up to a quarter, or by 0.04 × 10²¹ V/m² where it is small.", "The remaining notes are on the crystal's structure and ground state.", "The crystal lies 16 meV per atom above another structure of this formula, a measured one (COD 1510818) in space group Pmmn."]}, "run_times": {"this_property": ["r²SCAN single point with electric field gradients, 2 runs (6 atoms): 6 s (4,356 k-points) and 11 s (9,408 k-points) on 4 vCPUs (AMD EPYC).", "r²SCAN single point (6 atoms, 2,023 k-points): 6 s on 4 vCPUs (AMD EPYC).", "Together these used 92 vCPU-seconds."]}}